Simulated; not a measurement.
{"formula": "SrRuO3", "space_group": "Pnma", "property": "barrier to an atom's migration", "of": {"atom": "O", "mechanism": "vacancy", "path": "the easiest"}, "method": {"name": "r²SCAN in a supercell, on paths from nudged elastic bands in the learned potential PET-OMat", "program": "The DFT code, with UPET 0.3.1 and ASE 3.30 for the paths"}, "notes": ["The barrier is the least energy, above the lowest form of one isolated vacancy, at which the hops that were found join into an endless path. The energy to make the vacancy, its binding to other defects, and zero-point motion are left out.", "The supercell has 80 atoms and repeats every 11.1 Å, with the crystal's lattice held. The vacancy is neutral, since the crystal comes out as a metal. If the real one has a gap, its vacancy may be charged, and have another barrier.", "The potential's own values and the size corrections come from structures that the learned potential PET-OMat relaxed and DFT didn't. The potential was trained on PBE.", "Each energy has its own size correction, for the strain between the defect and its periodic copies, which the potential finds in a cell of 320 atoms.", "An element's sites are numbered in the order in which the structure lists them.", "Fixed settings of the search for hops, unless a run says otherwise: BFGS relaxes the defect's forms to 0.015 eV/Å or for 150 steps, whichever comes first. A band starts with 5 to 9 images between its ends, and has springs of 1 eV/Å² and the improved tangent. FIRE moves it to 0.3 eV/Å or for 25 steps, and then, with its top image climbing and looser limits for the others, to 0.04 eV/Å or for 80 steps. A band that passes a resting place is split there. A top image that hasn't settled is then moved on its own, by BFGS. A hop is given up if its ends relax to other places, if over 0.12 eV/Å is left on its top image, or if an atom jumps over 2.2 Å between images. In a larger cell BFGS relaxes each form and saddle to 0.01 eV/Å or for 110 steps, with a saddle kept from moving along its band. Any band still running 120 minutes into the search is stopped, and so is any relaxation at 180 minutes.", "Fixed settings of DFT's correction of a hop: it takes up to 10 quasi-Newton steps, which start from the potential's force constants and move no atom over 0.2 Å. They end once the next is predicted to change the energy by under 0.02 eV, or 0.06 after the last that is allowed, and that change is added. A saddle whose first forces reach 0.15 eV/Å (rms) is also tested by a step off it, if any step is left.", "The remaining notes are on the crystal's structure and ground state.", "Without a U, r²SCAN can turn an insulating oxide or halide with moments into a metal.", "r²SCAN can give a metal moments that are too large, or that the real one lacks, and can choose the wrong order."], "caution": "Some of these results are doubtful; see the notes after them.", "structure": {"cell": {"a": 5.543, "b": 7.848, "c": 5.579}, "sites": [["Sr", "4c", 0.0227, 0.25, 0.4968], ["Ru", "4a", 0, 0, 0], ["O", "4c", 0.4957, 0.25, 0.556], ["O", "8d", 0.2206, 0.5291, 0.7208]], "relaxed_in": "r²SCAN", "starting_structure": "a calculated one from the Materials Project"}, "values": {"barrier_eV": 1.73, "path_crosses_the_crystal": "along a", "hops_calculated_in_DFT": [{"between": "O2 and O2", "length_Å": 2.79, "direction": "in the ac plane", "saddle_above_the_lowest_form_eV": 1.73}, {"between": "O2 and O1", "length_Å": 2.82, "direction": "along ⟨221⟩", "saddle_above_the_lowest_form_eV": 1.78}, {"between": "O2 and O1", "length_Å": 2.8, "saddle_above_the_lowest_form_eV": 1.82}, {"between": "O2 and O1", "length_Å": 2.82, "saddle_above_the_lowest_form_eV": 1.83}, {"between": "O2 and O2", "length_Å": 2.85, "saddle_above_the_lowest_form_eV": 1.83}, {"between": "O2 and O1", "length_Å": 2.81, "saddle_above_the_lowest_form_eV": 1.84}], "energy_above_the_lowest_form_eV": {"O2": 0.0, "O1": 0.04}, "neighbours_of_the_moving_atom": {"at_the_limiting_saddle": "1 Ru at 1.82 Å and 2 Sr at 2.35 to 2.46 Å", "nearest_other_atom_there": "O at 2.61 Å", "nearest_Ru_there_had_they_not_moved": "1.78 Å", "nearest_Ru_when_it_is_on_its_lattice_site": "2 at 1.99 Å"}, "size_correction_in_the_barrier_eV": -0.03, "by_the_learned_potential_alone": {"barrier_eV": 1.36, "energies_along_the_limiting_hop_without_size_correction_eV": [0.0, 0.34, 1.13, 1.39, 0.93, 0.25, 0.01], "limiting_hop_bows_by_Å": 0.3}}, "ground_state": {"method": "r²SCAN", "program": "dft", "energy_above_hull_meV_per_atom": 0, "magnetic_order": "ferromagnetic"}, "notes_on_the_results": {"notes": ["As the potential relaxes it, without DFT, the vacancy is lowest at O1. It is as low at O2.", "The supercell's net moment is 32.0 μB with the vacancy at rest, and 30.0 at the saddle. Each was started from one pattern of spins, and other states of the spins or orbitals, which weren't searched, could shift the barrier.", "On the potential's vacancy and saddle, r²SCAN found forces of 0.15 eV/Å (rms). Relaxing them in r²SCAN moved atoms by up to 0.13 Å. That took 2 steps for the vacancy and 1 step for the saddle.", "Joining hops into one network in all three directions takes 1.82 eV, by a calculation that rests partly on structures which only the potential relaxed.", "To the potential this lattice is squeezed, with a mean pressure of 4.2 GPa, which can shift its own values. PET-OMat takes no spins as input, and learned mostly from parallel ones.", "In the supercell the potential has 1.39 eV for the saddle that limits its own easiest path, and on the same structures, with no atom moved, a second potential, MACE-MPA-0, has 1.02 eV.", "The search follows a limited number of forms and hops, and can miss a lower path. Of 12 candidate hops, 6 were followed to a saddle.", "The remaining notes are on the crystal's structure and ground state.", "The ground state leaves out spin–orbit coupling, which is strong on Ru, and can change or remove the moments, and with them the order and any gap."]}, "run_times": {"this_property": ["The learned potential PET-OMat, relaxations and nudged elastic bands for a vacancy's hops (79 atoms, at least 6 paths, minima and saddles relaxed again with 319 atoms): 2.7 min on 16 vCPUs (Intel Xeon).", "The learned potential PET-OMat, finite-difference Hessian to precondition DFT's steps, 8 runs (79 atoms): 44 to 60 s each on 4 vCPUs, summing to 7.0 min.", "r²SCAN single point, 25 runs (79 atoms, 72 k-points, spin-polarised): 9.6 to 35 min each on 16 vCPUs, summing to 11 h.", "Together these used 178 vCPU-hours."]}}